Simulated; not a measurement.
{"formula": "Zr3CBi", "space_group": "Cmcm", "property": "optical response and colour of a metal", "method": {"name": "r²SCAN", "program": "dft", "known_error": "In our tests on 21 metals, its reflectance near 633 nm missed the measured one by 4 percentage points in the median, but by 19 to 28 in copper, TiN and AuAl₂, and in an earlier test by 38 in VN."}, "notes": ["The spectrum is that of independent particles, without local fields or spin–orbit coupling. The free electrons' damping isn't calculated, but taken as 0.1 eV. The transitions between bands are smeared by 0.1 eV, and their lifetimes, which would smooth peaks and dips, are left out.", "A reflectance is a flat surface's at normal incidence, and the colour is that of its mirror reflection in daylight. They and ε are means over polarisations. The film is free-standing and has that mean ε, and the sunlight is AM1.5G. The sphere is far smaller than the wavelength, and a value for a range is a mean over photon energy. The dip is the lowest clear local minimum from 390 to 750 nm, and its place is only rough.", "The lowest plasmon is taken as the first energy at which ε₁ rises through zero with an ε₂ under 2, or under 5 if that zero is sharp. The strongest peak of energy loss can lie far higher. Over 8 eV ε₁ often grazes zero, so the plasmon can be many eV wide, and another zero could have counted. Its energy hasn't been tested against measurement."], "values": {"unscreened_plasma_energy_of_free_electrons_eV": 3.16, "least_unscreened_plasma_energy_over_polarisations_eV": 2.54, "polarisation_of_plasmon_and_onset": "along a", "lowest_plasmon_eV": 17.6, "interband_onset_eV": null, "reflectance_percent": {"450 nm": 40, "550 nm": 43, "633 nm": 48, "650 nm": 48}, "permittivity_at_633_nm": {"ε1": 2.6, "ε2": 16}, "dip_in_reflectance": {"wavelength_nm": 400, "reflectance_percent": 39}, "interband_ε2": {"0.5 eV": 46, "0.75 eV": 36, "1 eV": 28, "1.25 eV": 24, "1.5 eV": 23, "2 eV": 16, "3 eV": 12, "5 eV": 11}, "colour_CIELAB": {"L*": 72, "a*": 4, "b*": 4, "C*": 6}, "sunlight_absorbed_by_an_opaque_piece_percent": 49, "daylight_through_a_10_nm_film_percent": 33, "width_of_hyperbolic_range_eV": 0.0, "absorption_of_a_small_sphere_in_water_um2_per_um3": {"400 to 700 nm": 15, "700 to 1350 nm": 5.9}, "mean_interband_ε2_from_800_to_2500_nm": 30}, "structure": {"cell": {"a": 3.588, "b": 12.021, "c": 9.047}, "sites": [["Zr", "4c", 0, 0.0451, 0.25], ["Zr", "8f", 0, 0.3803, 0.0463], ["C", "4a", 0, 0, 0], ["Bi", "4c", 0, 0.7464, 0.25]], "relaxed_in": "r²SCAN", "starting_structure": "a calculated one from the Open Quantum Materials Database"}, "ground_state": {"method": "r²SCAN", "program": "dft", "energy_above_hull_meV_per_atom": 0, "magnetic_order": "none"}, "notes_on_the_results": {"notes": ["The free electrons' plasma energy is 3.16 eV (3.9 along a, 2.5 along b and 2.9 along c). The plasmon is given for light polarised along a, where the crystal conducts best. That polarisation's ε₁ first rises through zero at 1.81 eV, but with an ε₂ of 14 that is too damped to count as a plasmon. The lowest zero that is sharp, or has little loss, is the plasmon at 17.60 eV.", "For light polarised along a, the ε₂ of the transitions between bands is already over 1 at 0.3 eV, the lowest energy that is looked at, so no onset is given. A clear window, in which it stays under 1 just above the plasmon, is looked for only where the plasmon lies under 5 eV.", "The absorption of a small sphere of it in water has no strong, clear peak between 0.5 and 5 eV, but rises to 44 μm² per μm³ by 5 eV. The sphere's plasmon needs ε₁ near −3.5 and a small ε₂.", "From 0.46 eV to 1.81 eV, ε₁ is negative for one polarisation and positive for another, and that is the widest of several such stretches. But to count as hyperbolic it has to be larger in size than ε₂ in both, and no such range is 0.05 eV wide. Within that stretch it comes nearest at 0.86 eV, where ε is −10 + 35i along a, −0.12 + 42i along b and 6.9 + 24i along c."]}, "run_times": {"this_property": ["r²SCAN single point with independent-particle optics (10 atoms, 288 k-points, 87 empty bands): 22 min on 4 vCPUs (AMD EPYC)."]}}